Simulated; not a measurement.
{"formula": "Na3Ce2ThSe6", "space_group": "C2/m", "property": "magnetic ground state among collinear orders", "method": {"name": "r²SCAN+rVV10", "program": "dft", "known_error": "On compounds of Ce, Yb and the actinides in our tests, it told rightly whether a magnet has a net moment or is an antiferromagnet in 29 of 41, and gave moments to 30 of 43 that have no magnetic order. Its competing phases and elements may have used any of our builds. Put on one zero, their energies agreed within 0.13 meV per atom in nine of ten, but about one magnetic run in fifty ended in another state."}, "notes": ["The moments are spins alone, and a site's is that within a sphere whose radius is about 0.4 of its atom's shortest bond.", "The values with spin–orbit coupling rest on a further run, with no atom moved and the spins started along c. All the others leave it out. A small change in Ce's spin doesn't show that the coupling matters little.", "r²SCAN leaves the 4f electron of trivalent Ce at the Fermi level, which can make an insulator a metal. A partly filled 4f shell has several states in r²SCAN, and a calculation can end in one that is up to 0.1 eV per atom above the lowest.", "r²SCAN+rVV10 can give a metal moments that are too large, or that the real one lacks, and can choose the wrong order.", "The moment on Ce is the spin alone, without the orbital moment, which opposes the spin and is usually larger."], "caution": "Some of these results are doubtful; see the notes after them.", "values": {"magnetic_order": "antiferromagnetic", "kind_of_order_is_decided_in_this_method": false, "net_moment_μB_per_formula_unit": 0.0, "site_moments_μB": {"Ce": [1.12, -1.12], "Th": [0.06, -0.06]}, "with_spin_orbit": {"sizes_of_spin_moments_μB": {"Ce": 1.11}}, "without_it_on_the_same_k_points": {"sizes_of_spin_moments_μB": {"Ce": 1.12}}, "list_of_orders": [{"order": "the ground state's order (spins opposed in none of the Ce–Ce pairs at 4.26 Å and all at 7.31 Å)", "energy_meV_per_magnetic_atom": -0.7}, {"order": "parallel spins", "energy_meV_per_magnetic_atom": 0}, {"order": "spins opposed in 1/3 of the Ce–Ce pairs at 4.26 Å and all at 7.31 Å", "energy_meV_per_magnetic_atom": 9.2}, {"order": "spins opposed in 2/3 of the Ce–Ce pairs at 4.26 Å and half at 7.31 Å", "energy_meV_per_magnetic_atom": 9.9}, {"order": "spins opposed in all of the Ce–Ce pairs at 4.26 Å and half at 7.31 Å", "energy_meV_per_magnetic_atom": 12.4}]}, "structure": {"cell": {"a": 7.378, "b": 12.781, "c": 7.312, "beta": 109.68}, "sites": [["Na", "2a", 0, 0, 0], ["Na", "4g", 0, 0.3315, 0], ["Ce", "4h", 0, 0.1666, 0.5], ["Th", "2d", 0, 0.5, 0.5], ["Se", "4i", 0.2547, 0, 0.7432], ["Se", "8j", 0.2447, 0.3369, 0.7444]], "relaxed_in": "r²SCAN+rVV10", "starting_structure": "a calculated one from the Alexandria database"}, "ground_state": {"method": "r²SCAN+rVV10", "program": "dft", "energy_above_hull_meV_per_atom": 23}, "notes_on_the_results": {"notes": ["By their coarse meshes of k-points, the list's energies can be several meV off.", "The magnetic order is undecided, since the lowest states are too close to rank with confidence. One of them has a net moment of 2.7 μB per formula unit, and the values are for another. Spins are parallel out to 4.26 Å, and opposed in all of the Ce–Ce pairs at 7.31 Å and in none at 7.38 Å. The spins form alternating (001) layers, 6.9 Å apart.", "This is the lowest state found from 13 collinear starts. The list's distances and energies, per Ce, are from rougher runs with fewer k-points, on the structure relaxed from parallel spins. With the full k-points, and relaxed only where that promised a gain, this state lies 2.4 meV per Ce below parallel spins. Relaxing this order promised next to no gain, so its structure is the one to which the parallel start relaxed. The list leaves out further states, from +9.9 up.", "The ground state's Fermi level lies about 0.3 eV above a gap of about 0.4 eV, with 2 electrons between them for every 24 atoms."]}}